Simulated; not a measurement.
{"series": "MoOBr2*, on the clean faces of conductors", "what_changes": "the face", "about": "These values are gathered from the members' own records, and the series may have further members that aren't given here. A pair of members is compared in the methods that have both. The methods disagree on it if two put it in opposite orders, each by more than any stated margin, and it's otherwise too close to tell if one is within that margin. Signs are counted likewise. A percentage is null where the mean size is within the margin. Agreement between methods doesn't show that they're right.", "quantities": [{"quantity": "the energy of MoOBr2(g) → MoOBr2*, in eV", "methods_and_checks": ["Plane-wave PAW DFT. rev-vdW-DF2 made the structures and vibrations, from starts that learned potentials proposed, and r²SCAN+rVV10, optB88-vdW and RPBE are single points on those structures. optB88-vdW is close kin to rev-vdW-DF2, so their agreement shows little, and RPBE has no dispersion, so it binds large fragments too weakly. A star marks what is adsorbed. Each fragment is alone in its cell on a clean face, where a film that grows is crowded and rough. Energies are electronic, with no zero-point energy unless they say so. Against 9 binding energies of H, O and small molecules on Ru, Rh and Ir, derived from measurements, the mean absolute error was 0.33 eV (29% of the mean size) in rev-vdW-DF2, 0.49 (43%) in r²SCAN+rVV10, 0.33 (29%) in optB88-vdW and 0.29 (25%) in RPBE. In rev-vdW-DF2, all of them were too strong. RPBE's error is mostly that of NH₃ and two alkanes, which it binds too weakly or not at all. In rev-vdW-DF2, 7 differences between them of over 0.2 eV (0.61 on average) were 25% off, and 100% had the right sign. So rev-vdW-DF2 missed our pass mark (0.2 eV and 25%, with differences under 50% off and 85% right in sign). Trends between faces are barely tested. No measured case had a halogen, a precursor or a large ligand, or was on Mo or a compound. In all 26 whole reactions that were checked against tabulated enthalpies (of metal halides, carbonyls and RuO₄), all four methods put the way from the gaseous precursor to the film too far uphill, by a mean 1.6 to 1.9 eV a molecule (47% to 57% of the mean size). Their spread doesn't show this error, and how it's shared among the steps is unknown."], "members": [{"member": "Mo(110)", "note": "In DFT 3 of its 7 starts didn't stay whole, and the lowest of those became MoOBr* + Br*, so this minimum may be a high and short-lived one, whose energy is no guide to how strongly the face binds it.", "rev-vdW-DF2": -5.26, "r²SCAN+rVV10": -5.54, "optB88-vdW": -5.15, "RPBE": -3.31}, {"member": "Mo(111)", "rev-vdW-DF2": -6.67, "r²SCAN+rVV10": -6.98, "optB88-vdW": -6.55, "RPBE": -5.03}, {"member": "Mo(321)", "note": "It has a pose 0.39 eV lower in rev-vdW-DF2 that counts as broken, though its Mo–Br distance is only 3.41 Å, so its energy depends on where a bond is taken to end. In DFT 1 of its 5 starts didn't stay whole, and the lowest of those became MoOBr* + Br*, so this minimum may be a high and short-lived one, whose energy is no guide to how strongly the face binds it.", "rev-vdW-DF2": -6.45, "r²SCAN+rVV10": -6.77, "optB88-vdW": -6.35, "RPBE": -4.54}, {"member": "Mo₃Si(110)", "rev-vdW-DF2": -4.2, "r²SCAN+rVV10": -4.12, "optB88-vdW": -4.09, "RPBE": -2.37}, {"member": "Mo₅Si₃(110)", "rev-vdW-DF2": -4.36, "r²SCAN+rVV10": -4.46, "optB88-vdW": -4.21, "RPBE": -2.52}, {"member": "hexagonal MoSi₂(10-11)", "rev-vdW-DF2": -4.46, "r²SCAN+rVV10": -4.48, "optB88-vdW": -4.45, "RPBE": -2.75}, {"member": "tetragonal MoSi₂(110)", "rev-vdW-DF2": -4.86, "r²SCAN+rVV10": -4.87, "optB88-vdW": -4.84, "RPBE": -2.97}, {"member": "tetragonal MoSi₂(112)", "note": "In DFT 3 of its 5 starts didn't stay whole, and the lowest of those became MoOBr* + Br*, so this minimum may be a high and short-lived one, whose energy is no guide to how strongly the face binds it.", "rev-vdW-DF2": -4.28, "r²SCAN+rVV10": -4.52, "optB88-vdW": -4.18, "RPBE": -2.73}, {"member": "β-Mo₂N(001)", "note": "In DFT 2 of its 5 starts didn't stay whole, and the lowest of those became MoOBr* + Br*, so this minimum may be a high and short-lived one, whose energy is no guide to how strongly the face binds it.", "rev-vdW-DF2": -4.87, "r²SCAN+rVV10": -5.04, "optB88-vdW": -4.83, "RPBE": -3.1}], "agreement": {"margin": 0.05, "all methods but RPBE": {"on_each_member's_sign": {"agree": 9, "disagree": 0}, "on_each_pair's_order": {"agree": 32, "disagree": 1, "too_close_to_tell": 3}}, "all methods": {"on_each_member's_sign": {"agree": 9, "disagree": 0}, "on_each_pair's_order": {"agree": 32, "disagree": 1, "too_close_to_tell": 3}}, "r²SCAN+rVV10 against rev-vdW-DF2": {"on_each_member's_sign": {"agree": 9, "disagree": 0}, "on_each_pair's_order": {"agree": 32, "disagree": 1, "too_close_to_tell": 3}, "mean_difference": -0.152, "mean_absolute_difference_as_percent_of_the_mean_size": 3.4, "mean_absolute_difference_in_changes_between_members_as_percent_of_their_mean_size": 17.0}, "optB88-vdW against rev-vdW-DF2": {"on_each_member's_sign": {"agree": 9, "disagree": 0}, "on_each_pair's_order": {"agree": 34, "disagree": 0, "too_close_to_tell": 2}, "mean_difference": 0.0844, "mean_absolute_difference_as_percent_of_the_mean_size": 1.7, "mean_absolute_difference_in_changes_between_members_as_percent_of_their_mean_size": 5.4}, "RPBE against rev-vdW-DF2": {"on_each_member's_sign": {"agree": 9, "disagree": 0}, "on_each_pair's_order": {"agree": 33, "disagree": 1, "too_close_to_tell": 2}, "mean_difference": 1.79, "mean_absolute_difference_as_percent_of_the_mean_size": 35.4, "mean_absolute_difference_in_changes_between_members_as_percent_of_their_mean_size": 15.3}}}]}